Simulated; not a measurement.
{"formula": "Yb2P2O7", "space_group": "C2/m", "property": "band gap", "method": {"name": "HSE06, without phonons or spin–orbit coupling, but for the values that name the coupling", "program": "dft", "known_error": "In our tests on two compounds of divalent ytterbium, HSE06's gap without spin–orbit coupling was 0.3 and 0.85 eV narrower than the measured one."}, "notes": ["The change that spin–orbit coupling makes to the gap is from HSE06 made self-consistent with it.", "HSE06 puts ytterbium's filled 4f levels too high, so a gap that starts from them is too narrow, and far too narrow with the coupling.", "The remaining notes are on the crystal's structure and ground state.", "r²SCAN binds trivalent Yb too weakly, by about 0.6 eV for each Yb atom beyond its usual error, and divalent YbCl₂ by 0.4, in our tests against measurement.", "r²SCAN puts ytterbium's filled 4f states too high, so the real gap may be much wider than r²SCAN's."], "structure": {"cell": {"a": 6.892, "b": 9.234, "c": 4.688, "beta": 100.58}, "sites": [["Yb", "4g", 0, 0.3072, 0], ["P", "4i", 0.2135, 0, 0.413], ["O", "2c", 0, 0, 0.5], ["O", "4i", 0.3594, 0, 0.698], ["O", "8j", 0.2261, 0.1372, 0.236]], "relaxed_in": "r²SCAN", "starting_structure": "a calculated one from the Alexandria database"}, "values": {"band_gap_eV": 2.37, "gap_type": "direct", "valence_top_at": "Γ", "conduction_bottom_at": "Γ", "least_direct_gap_eV": 2.37, "band_gap_with_spin_orbit_eV": 1.74, "least_direct_gap_with_spin_orbit_eV": 1.74}, "ground_state": {"method": "r²SCAN", "program": "dft", "energy_above_hull_meV_per_atom": 122, "band_gap_eV": 0.16, "band_gap_with_spin_orbit_eV": 0.0, "magnetic_order": "none"}, "notes_on_the_results": {"notes": ["The remaining notes are on the crystal's structure and ground state.", "Spin–orbit coupling takes the ground state's density of states at the Fermi level from 0.00 to 1.54 per eV per atom."]}, "run_times": {"this_property": ["HSE06 single point with band energies, 2 runs (11 atoms): 57 s (96 k-points, bands at 2 k-points) and 2.7 min (135 k-points, bands at 7 k-points) on 16 vCPUs (AMD EPYC).", "HSE06+SOC single point with band energies (11 atoms, 96 k-points, bands at 1 k-point): 7.6 min on 16 vCPUs (AMD EPYC).", "Together these used 3.0 vCPU-hours."]}}